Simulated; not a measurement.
{"formula": "La4SiTe2Se", "space_group": "P2/m", "property": "optical response and colour of a metal", "method": {"name": "r²SCAN+rVV10", "program": "dft", "known_error": "In our tests on 21 metals, its reflectance near 633 nm missed the measured one by 4 percentage points in the median, but by 19 to 28 in copper, TiN and AuAl₂, and in an earlier test by 38 in VN."}, "notes": ["The spectrum is that of independent particles, without local fields or spin–orbit coupling. The free electrons' damping isn't calculated, but taken as 0.1 eV. The transitions between bands are smeared by 0.1 eV, and their lifetimes, which would smooth peaks and dips, are left out.", "A reflectance is a flat surface's at normal incidence, and the colour is that of its mirror reflection in daylight. They and ε are means over polarisations. The film is free-standing and has that mean ε, and the sunlight is AM1.5G. The sphere is far smaller than the wavelength, and a value for a range is a mean over photon energy.", "r²SCAN+rVV10 misplaces the f levels of La, so the transitions from or to them are unreliable.", "The lowest plasmon is taken as the first energy at which ε₁ rises through zero with an ε₂ under 2, or under 5 if that zero is sharp. The strongest peak of energy loss can lie far higher."], "structure": {"cell": {"a": 7.666, "b": 4.434, "c": 7.861, "beta": 109.05}, "sites": [["La", "2m", 0.2504, 0, 0.7746], ["La", "2n", 0.2358, 0.5, 0.2243], ["Si", "1a", 0, 0, 0], ["Te", "1f", 0, 0.5, 0.5], ["Te", "1g", 0.5, 0, 0.5], ["Se", "1e", 0.5, 0.5, 0]], "relaxed_in": "r²SCAN+rVV10", "starting_structure": "a calculated one from the Alexandria database"}, "values": {"unscreened_plasma_energy_of_free_electrons_eV": 3.21, "least_unscreened_plasma_energy_over_polarisations_eV": 2.82, "polarisation_of_plasmon_and_onset": "in the direction in which the crystal conducts best", "lowest_plasmon_eV": 1.22, "interband_onset_eV": null, "width_of_clear_window_above_plasmon_eV": 0.0, "reflectance_percent": {"450 nm": 28, "550 nm": 26, "633 nm": 26, "650 nm": 26}, "permittivity_at_633_nm": {"ε1": 4.2, "ε2": 5.7}, "interband_ε2": {"0.5 eV": 14, "0.75 eV": 9.7, "1 eV": 4.6, "1.25 eV": 3.6, "1.5 eV": 5.7, "2 eV": 5.6, "3 eV": 6.2, "5 eV": 9.0}, "colour_CIELAB": {"L*": 58, "a*": 1, "b*": -3, "C*": 3}, "sunlight_absorbed_by_an_opaque_piece_percent": 64, "daylight_through_a_10_nm_film_percent": 56, "width_of_hyperbolic_range_eV": 0.0, "absorption_of_a_small_sphere_in_water_um2_per_um3": {"400 to 700 nm": 14, "700 to 1350 nm": 14}, "mean_interband_ε2_from_800_to_2500_nm": 6.7}, "ground_state": {"method": "r²SCAN+rVV10", "program": "dft", "energy_above_hull_meV_per_atom": 1, "magnetic_order": "none"}, "notes_on_the_results": {"notes": ["The free electrons' plasma energy is 3.21 eV (3.5 along a, 3.3 along b and 2.8 perpendicular to the ab plane). The plasmon is given for light polarised in the direction in which the crystal conducts best. With the transitions between bands, the lowest plasmon lies at 1.22 eV, where that polarisation's ε₁ rises through zero and ε₂, with the free electrons' part, is 2.7. With such a loss a zero counts only if its width is under a fifth of its energy, and this one's width is 0.20 eV, which depends on the assumed damping.", "Up to 8 eV, the mean ε₂ of the transitions between bands has a local peak of 9.3 at 4.6 eV. For light polarised in the direction in which the crystal conducts best, the ε₂ of the transitions between bands is already over 1 at 0.3 eV, the lowest energy that is looked at, so no onset is given. It is over 1 at the plasmon, so no clear window, in which it would stay under 1, opens there.", "At 633 nm, depending on the polarisation, the reflectance runs from 25 to 28%, a contrast of 3 points.", "Between 0.5 and 5 eV, a small sphere of it in water absorbs with its most prominent peak at 1.11 eV, where its cross-section for each volume is 29 μm² per μm³ and ε is −3.3 + 2.8i for the polarisation that absorbs most. By 5 eV that cross-section has risen further, to 40. The sphere's plasmon needs ε₁ near −3.5 and a small ε₂.", "From 5.78 eV to 6.29 eV, ε₁ is negative for one polarisation and positive for another, and that is the widest of several such stretches. But to count as hyperbolic it has to be larger in size than ε₂ in both, and no such range is 0.05 eV wide. Within that stretch it comes nearest at 6.08 eV, where ε is −0.62 + 7.0i perpendicular to the bc plane and 0.81 + 7.1i along c."]}, "run_times": {"this_property": ["r²SCAN+rVV10 single point with independent-particle optics (8 atoms, 240 k-points, 116 empty bands, k·p interpolation between the k-points): 40 min on 16 vCPUs (AMD EPYC)."]}}